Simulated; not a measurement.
{"film": "amorphous In–Zn oxide (In:Zn = 5:1)", "defect": "an oxygen vacancy", "method": "Plane-wave PAW DFT in VASP 6.6.1, with the potentials In_d, Ga_d_GW, Zn, O and H, at 450 eV, in a periodic amorphous cell of about 72 metal atoms, made self-consistent at the one k-point (¼, ¼, ¼). Each run begins with a rough one in PBEsol, which in a charged cell gives a BRMIX warning, as it starts from neutral atoms. Every run is a single point at a structure that r²SCAN relaxed in our DFT code, in a cell that a learned potential had quenched. A defect's structure is a minimum from a search about one site. It needn't be the lowest there, nor its charge the stable one. The cell has one defect for about 100 O, and a uniform background cancels any charge. Its O are matched to the perfect film's by the least movement, which also names any vacant site, and a distance from the defect is from the nearest of that site and its H. The O K edge is the absorption of X-rays by one O's 1s electron, in the dipole approximation, as the mean of three polarisations. The cell is made self-consistent, without spin, with a whole 1s electron or half of one taken from that O and from the cell, in the meta-GGA r²SCAN or LAK. With that density held, the empty levels are found at four special k-points. A line's energy is its level, plus the cost in total energy of the whole hole in the same functional, plus one constant for each method, which puts crystalline ZnO's highest peak at 537.6 eV, the median of seven published spectra, which span 1.1 eV. Lines are Gaussians, 1 eV wide at half height, and there are no vibrations or excitations of a second electron. Everything is for 528 to 548 eV. The edge is where the cross-section first reaches 0.25 Mb, the mean energy is weighted by it, and a peak is a maximum that stands out by 3% of the highest. An initial-state shift is the depth of r²SCAN's 1s level with no hole, less the mean in the perfect cell. For that, the levels of the half of the atoms that lie furthest from the defect are aligned with the perfect cell's. The O is the hydroxyl's, or at a vacancy the one within 4 Å whose level the vacancy changes most, up or down. It's compared with the O at the same site of the perfect film. A film's spectrum would be the mean over all its O. The initial-state shifts aren't corrected for the charged defect's periodic images or background. In, Ga and Zn count as bonded to O within 2.65, 2.35 and 2.5 Å, and to H within 2.45, 2.2 and 2.25, and H to O within 1.3.", "film's_making": "The film is modelled by 7 cubic, periodic and stoichiometric cells of 174 atoms, with no surface and no hydrogen of their own. A learned potential cooled each from a melt, at 30 K/ps from 1,900 to 700 K, at no pressure. Most compositions were cooled more slowly, but those like this one then tend to crystallise. 1 more of this film's cells was dropped for beginning to crystallise. r²SCAN relaxed the cells to zero pressure, though a cube keeps a shear stress of about 1 GPa, and aged them: it put a vacancy (neutral, and +2) or a proton at each O, or a hydride beside each metal atom, relaxed, undid that and relaxed again, and kept any form that was over 0.04 eV lower with no O–O or metal–metal bond. A wider search can still find lower ones. A sputtered or ALD film isn't made so, and its structure may differ.", "known_errors": "At three sites in r²SCAN with a whole hole, a 3×3×3 mesh in place of the four k-points changed the cross-section by 1% on average, and moved the edge and peaks by at most 0.1 eV, though a faint peak can come or go. No larger cell was tried, and no second code has repeated a spectrum.", "lab_check": "Six measured peaks of crystalline β-Ga₂O₃, In₂O₃ and Mg(OH)₂ were compared with our nearest ones. On the scale that we had fixed beforehand, from the highest peaks of ZnO and MgO, r²SCAN's with a whole hole were 1.0 eV off on average, or 30% of the peaks' spacing, which misses our bar of 15%. That matched different peaks of MgO, so after seeing the spectra we set the scale here on ZnO alone. On it the miss is 0.5 eV (15%) with a whole hole in either functional, which is no fresh test. Half a hole does as well on the oxides, but gives no separate first peak in the hydroxide. The heights weren't checked, and we found no measured spectrum of a film like these or of a defect.", "series": "O K edges: oxygen vacancies in amorphous In–Zn oxide (In:Zn = 5:1)", "cell": {"name": "cell 3, site 108", "atoms_with_no_defect": "In60 Zn12 O102", "side_Å": 13.24, "film's_density_g/cm³": 6.63}, "charge": "+2", "metals_about_the_vacant_site_in_the_perfect_film": "In4", "atoms_within_4_Å_of_the_defect_or_described_below,_by_their_numbers_in_this_cell,_xyz_in_Å": "the vacant site: 0.00 0.00 0.00; In 25: 0.49 1.99 1.17; O 136: 1.63 0.35 1.69; In 15: -1.84 0.14 -1.57; In 10: -0.27 -2.46 0.49; In 54: 2.49 -0.06 -0.64; O 88: -1.22 -1.81 -1.52; O 103: 1.77 1.95 -0.58; O 171: 1.65 -2.17 -0.15; O 107: -1.62 -1.56 1.70; O 141: 1.59 -0.85 -2.39; O 143: -2.91 0.74 0.08; O 160: -0.59 1.37 -2.64; O 91: -0.92 3.20 0.06; O 164: 0.90 -2.51 2.54; Zn 62: 1.21 -0.64 3.43; In 30: 0.72 3.13 -1.97; O 133: -0.23 2.17 3.09; Zn 63: -2.68 2.55 0.88; O 156: 3.80 -0.85 0.83", "O": "atom 136", "is": "the most changed O within 4 Å", "neighbours_(and_how_many_O_each_metal_has)": "Zn at 2.04 Å (4 O), In at 2.07 Å (5 O), In at 2.16 Å (6 O), In at 2.52 Å (6 O)", "from_the_defect_Å": 2.38, "in_the_perfect_film": "Zn at 1.94 Å (4 O), In at 2.02 Å (6 O), In at 2.08 Å (6 O)", "moved_from_there_Å": 0.38, "initial-state_shift_in_r²SCAN_eV": 0.15, "of_which_the_change_from_the_perfect_film_eV": 0.91, "absorption_in_the_perfect_film": {"cross-section_in_Mb_at_every_0.5_eV_from_528_eV": {"r²SCAN, whole hole": "0.00 0.00 0.00 0.01 0.02 0.06 0.12 0.23 0.40 0.64 0.80 0.77 0.70 0.65 0.67 0.71 0.71 0.72 0.71 0.70 0.73 0.72 0.67 0.62 0.56 0.53 0.50 0.48 0.48 0.41 0.33 0.31 0.36 0.39 0.39 0.38 0.36 0.35 0.36 0.36 0.36", "r²SCAN, half a hole": "0.00 0.00 0.01 0.03 0.05 0.10 0.16 0.26 0.40 0.60 0.78 0.87 0.78 0.68 0.67 0.69 0.75 0.84 0.83 0.85 0.87 0.84 0.81 0.78 0.76 0.69 0.65 0.65 0.59 0.46 0.40 0.42 0.43 0.44 0.45 0.42 0.40 0.40 0.40 0.40 0.41", "LAK, whole hole": "0.00 0.00 0.00 0.01 0.03 0.06 0.13 0.24 0.41 0.64 0.77 0.74 0.67 0.64 0.70 0.73 0.70 0.69 0.66 0.66 0.69 0.68 0.63 0.58 0.53 0.50 0.48 0.48 0.47 0.40 0.32 0.31 0.35 0.38 0.38 0.37 0.35 0.35 0.36 0.36 0.36"}, "peaks_in_eV_(and_Mb)": {"r²SCAN, whole hole": "533.1 (0.81), 538.1 (0.73), 544.7 (0.39)", "r²SCAN, half a hole": "533.5 (0.87), 537.9 (0.87), 544.8 (0.45)", "LAK, whole hole": "533.1 (0.78), 535.4 (0.73), 538.1 (0.69), 544.6 (0.38)"}, "edge_eV": {"r²SCAN, whole hole": 531.58, "r²SCAN, half a hole": 531.47, "LAK, whole hole": 531.53}, "mean_energy_eV": {"r²SCAN, whole hole": 538.58, "r²SCAN, half a hole": 538.73, "LAK, whole hole": 538.56}}, "absorption_with_the_defect": {"cross-section_in_Mb_at_every_0.5_eV_from_528_eV": {"r²SCAN, whole hole": "0.00 0.00 0.00 0.01 0.04 0.11 0.23 0.45 0.68 0.87 0.95 0.79 0.61 0.59 0.68 0.75 0.68 0.55 0.53 0.56 0.55 0.54 0.54 0.56 0.57 0.53 0.51 0.52 0.48 0.43 0.39 0.35 0.35 0.40 0.40 0.37 0.38 0.39 0.40 0.42 0.44", "r²SCAN, half a hole": "0.00 0.00 0.01 0.03 0.08 0.17 0.32 0.48 0.68 0.89 1.07 0.99 0.76 0.68 0.74 0.81 0.75 0.69 0.72 0.71 0.68 0.65 0.63 0.66 0.66 0.66 0.67 0.65 0.59 0.53 0.44 0.41 0.44 0.46 0.43 0.43 0.43 0.43 0.45 0.48 0.49", "LAK, whole hole": "0.00 0.00 0.00 0.02 0.07 0.14 0.27 0.48 0.67 0.83 0.89 0.74 0.58 0.58 0.67 0.76 0.68 0.54 0.51 0.52 0.51 0.51 0.51 0.52 0.53 0.50 0.49 0.51 0.48 0.44 0.39 0.34 0.34 0.39 0.39 0.37 0.38 0.39 0.40 0.42 0.44"}, "peaks_in_eV_(and_Mb)": {"r²SCAN, whole hole": "532.9 (0.95), 535.5 (0.75), 539.8 (0.58), 544.8 (0.41)", "r²SCAN, half a hole": "533.1 (1.08), 535.6 (0.81), 537.1 (0.72), 541.0 (0.67)", "LAK, whole hole": "532.9 (0.90), 535.5 (0.76), 539.9 (0.53), 544.8 (0.40)"}, "edge_eV": {"r²SCAN, whole hole": 531.04, "r²SCAN, half a hole": 530.79, "LAK, whole hole": 530.93}, "mean_energy_eV": {"r²SCAN, whole hole": 538.4, "r²SCAN, half a hole": 538.42, "LAK, whole hole": 538.38}}, "change_from_the_perfect_film_eV": {"edge": {"r²SCAN, whole hole": -0.53, "r²SCAN, half a hole": -0.69, "LAK, whole hole": -0.6}, "mean energy": {"r²SCAN, whole hole": -0.18, "r²SCAN, half a hole": -0.31, "LAK, whole hole": -0.17}}, "run_times": ["r²SCAN ground state, with core levels and field gradients, in VASP, 2 runs (173 to 174 atoms): 496 to 604 s each on 16 vCPUs (AMD EPYC).", "r²SCAN single point with a core hole, and its absorption at that density, in VASP, 2 runs (173 to 174 atoms): 1,859 to 1,957 s each on 16 vCPUs (AMD EPYC, Intel Xeon).", "r²SCAN single point with half a core hole, and its absorption at that density, in VASP, 2 runs (173 to 174 atoms): 1,607 to 2,396 s each on 16 vCPUs (AMD EPYC).", "LAK single point with a core hole, and its absorption at that density, in VASP, 2 runs (173 to 174 atoms): 1,429 to 2,916 s each on 16 vCPUs (AMD EPYC).", "LAK ground state, with core levels and field gradients, in VASP, 2 runs (173 to 174 atoms): 599 to 675 s each on 16 vCPUs (Intel Xeon)."]}